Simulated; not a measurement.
{"formula": "LiPaBr6", "space_group": "C2/m", "property": "spin–orbit splittings at the band edges", "method": {"name": "r²SCAN with spin–orbit coupling", "program": "dft", "known_error": "In our tests on 11 semiconductors with no atom heavier than tellurium, r²SCAN's split-off energies were typically 5% under the measured ones (in Carrier and Wei, arXiv:cond-mat/0403409), while its gaps are usually too narrow, and its spin splittings have had only one test against measurement (Sakano et al., arXiv:1205.3005)."}, "notes": ["The bands, and so the gap, were made self-consistent with spin–orbit coupling, with no atom moved.", "The crystal has an inversion, which with time reversal keeps every level twofold, so no band's spins are split.", "Coordinates of k are in the reciprocal axes of the conventional cell.", "The remaining notes are on the crystal's structure and ground state.", "Few compounds of Pa have been made, so a missing competing phase is likelier than usual.", "Where empty 5f levels set the gap, that in r²SCAN+rVV10 can be far narrower than a hybrid functional's, and we haven't tested it against measurement.", "With spin–orbit coupling a gap in r²SCAN+rVV10 is usually too narrow, so it needn't be nearer the real one than the gap without."], "values": {"r²SCAN_gap_without_the_coupling_eV": 2.16, "r²SCAN_gap_with_the_coupling_eV": 1.97, "valence_top_at": "near k = (0.58, 0, −0.62)", "conduction_bottom_at": "Γ", "valence_spin_splitting_meV": 0, "valence_spin_splitting_coefficient_α_eV_Å": 0, "conduction_spin_splitting_meV": 0, "conduction_spin_splitting_coefficient_α_eV_Å": 0}, "structure": {"cell": {"a": 6.762, "b": 11.655, "c": 6.746, "beta": 109.85}, "sites": [["Li", "2a", 0, 0, 0], ["Pa", "2d", 0, 0.5, 0.5], ["Br", "4i", 0.2551, 0, 0.7418], ["Br", "8j", 0.2495, 0.1619, 0.2464]], "relaxed_in": "r²SCAN+rVV10", "starting_structure": "a calculated one from the Alexandria database"}, "ground_state": {"method": "r²SCAN+rVV10", "program": "dft", "energy_above_hull_meV_per_atom": 0, "magnetic_order": "none"}, "notes_on_the_results": {"notes": ["Without the coupling, neither edge is a threefold level that lies clear of the other bands, so no split-off energy is given."]}, "run_times": {"this_property": ["r²SCAN single point, 2 runs (8 atoms): 7 s (32 k-points) and 14 s (180 k-points) on 4 vCPUs (Intel Xeon).", "r²SCAN single point with band energies, 3 runs (8 atoms, 32 k-points): from 10 s (bands at 24 k-points) to 15 s (bands at 70 k-points) on 4 vCPUs (Intel Xeon), summing to 39 s.", "r²SCAN+SOC single point with band energies (8 atoms, 32 k-points, with a search for the band edges over many further k-points): 7 s on 16 vCPUs (Intel Xeon).", "Together these used 5.9 vCPU-minutes."]}}